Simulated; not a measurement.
{"formula": "CaCu2Si2", "space_group": "P4/nmm", "property": "relaxed structure and formation energy", "method": {"name": "r²SCAN", "program": "dft", "known_error": "On alloys and other crystals with few anions or none in our tests, it missed measured formation enthalpies by 0.05 eV per atom and volumes by 1.5% on average. Its competing phases and elements may have used any of our builds. Put on one zero, their energies agreed within 0.13 meV per atom in nine of ten, but about one magnetic run in fifty ended in another state."}, "notes": ["A learned potential took the relaxation's first steps, and DFT finished it. No distortion of lower symmetry was looked for, except any that an order of spins or orbitals brings, so the crystal may be unstable against one.", "The hull is built from a list of measured and predicted phases of these elements, in the same method. Most of those were relaxed by a learned potential and then loosely by DFT, which in a few left the potential's cell as it was.", "In our tests the cohesive energies of 22 transition metals missed by 0.4 eV per atom on average, and a compound carries its elements' errors in proportion.", "The states at the Fermi level are averaged over about 0.1 eV.", "A label such as Cu1 counts that element's sites, in the structure's order.", "The formation energy is relative to fcc Ca, fcc Cu and diamond Si."], "structure": {"origin_choice": 2, "cell": {"a": 3.99, "c": 10.027}, "sites": [["Ca", "2c", 0.25, 0.25, 0.2467], ["Cu", "2a", 0.75, 0.25, 0], ["Cu", "2c", 0.25, 0.25, 0.633], ["Si", "2b", 0.75, 0.25, 0.5], ["Si", "2c", 0.25, 0.25, 0.8702]], "relaxed_in": "r²SCAN", "before_relaxation": {"source": "a calculated one from the Alexandria database", "space_group": "P4/nmm", "origin_choice": 2, "cell": {"a": 4.02, "c": 10.125}, "sites": [["Ca", "2c", 0.25, 0.25, 0.2474], ["Cu", "2a", 0.75, 0.25, 0], ["Cu", "2c", 0.25, 0.25, 0.6338], ["Si", "2b", 0.75, 0.25, 0.5], ["Si", "2c", 0.25, 0.25, 0.8693]]}}, "values": {"formation_energy_eV_per_atom": -0.371, "energy_above_hull_meV_per_atom": 61, "cohesive_energy_eV_per_atom": 4.21, "band_gap_eV": 0.0, "states_at_fermi_level_per_eV_per_atom": 0.33, "unenhanced_sommerfeld_coefficient_mJ_per_K2_per_mol_of_atoms": 0.78, "density_g_per_cm3": 4.65, "volume_Å3_per_atom": 15.96, "magnetic_order": "none", "dimensions_of_bonding": 3, "is_polar": false, "nearest_neighbours_Å": {"Cu–Si": 2.38, "Ca–Si": 3.06}, "neighbours": {"Ca": "8 Si (4 at 3.06 and 4 at 3.23 Å) and 8 Cu (4 at 3.07 and 4 at 3.18 Å) [1 more Si at 3.78 Å]", "Cu1": "4 Si at 2.38 Å, 4 Cu at 2.82 Å and 4 Ca at 3.18 Å", "Cu2": "5 Si (1 at 2.38 and 4 at 2.40 Å) and 4 Ca at 3.07 Å", "Si1": "4 Cu at 2.40 Å, 4 Si at 2.82 Å and 4 Ca at 3.23 Å [distorted cuboctahedron]", "Si2": "5 Cu at 2.38 Å and 4 Ca at 3.06 Å"}, "shortest_distances_of_other_pairs_Å": {"Ca–Ca": 3.99}, "lowest_mixture_of_other_formulas": [{"formula": "CaCu9Si4", "space_group": "I4/mcm", "share_of_atoms": 0.494, "formation_energy_eV_per_atom": -0.237, "structure_is_by_analogy": true}, {"formula": "Ca2CuSi3", "space_group": "Fmmm", "share_of_atoms": 0.494, "formation_energy_eV_per_atom": -0.568, "structure_is_by_analogy": true}, {"formula": "Si", "share_of_atoms": 0.012}], "energy_above_that_mixture_meV_per_atom": 27}, "measured": ["Measured on CaCu2Si2 (I4/mmm): volume 16.32 Å³/atom (diffraction)."], "notes_on_the_results": {"notes": ["The crystal lies 61 meV per atom above another structure of this formula, a measured one (COD 7222657) in space group I4/mmm. That structure has a formation energy of −0.432 eV per atom and 16.0 Å³ per atom, and is listed with 5 atoms in its primitive cell. On its own mesh of k-points, that structure's gap is zero in r²SCAN.", "No lower state came from starting with parallel spins."]}, "run_times": {"relaxation_and_ground_state": ["The learned potential PET-MAD, first guess at the structure, which DFT may not use (10 atoms): 9 s on 4 vCPUs (AMD EPYC).", "r²SCAN single point, 5 runs (10 atoms): from 9 s (196 k-points, light settings) to 28 s (196 k-points, spin-polarised, light settings) on 4 vCPUs (Intel Xeon), summing to 95 s.", "r²SCAN relaxation, 2 runs (10 atoms): 6 s (576 k-points, 5 steps) and 11 s (256 k-points, 4 steps) on 16 vCPUs.", "r²SCAN single point with band energies (10 atoms, 294 k-points, bands at 149 k-points): 5 s on 16 vCPUs (AMD EPYC).", "Together these used 13 vCPU-minutes."]}}